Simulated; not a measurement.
{"formula": "ScZr2NiCu2Al3", "space_group": "Amm2", "property": "electric field gradients and quadrupole couplings", "method": {"name": "r²SCAN", "program": "our DFT code", "known_error": "In our tests on 74 crystals, 83 quadrupole couplings of various elements lay typically 10% from the measured ones, and within 25% four times in five, though small ones can be far off."}, "notes": ["The gradients are for atoms at rest. Vzz is the tensor's principal value of largest size. A coupling is the size of eQVzz/h, for the isotope's tabulated quadrupole moment Q (Stone, IAEA, INDC(NDS)-0833, 2021). A site's number counts its element's sites in the structure's order.", "The gradient at Ni is less sure than the known error says. In our repeats of gradients over 0.3 × 10²¹ V/m² that passed our other checks, our DFT code's and VASP's sizes differed by over a quarter at 17 of 48 sites of Ni and 12 of 44 of Ir, against 4% of all others."], "caution": "Some of these results are doubtful; see the notes after them.", "structure": {"cell": {"a": 3.981, "b": 11.213, "c": 6.561}, "sites": [["Sc", "2a", 0, 0, 0], ["Zr", "4d", 0, 0.2045, 0.3846], ["Ni", "2a", 0, 0, 0.5929], ["Cu", "4e", 0.5, 0.1658, 0.0912], ["Al", "2b", 0.5, 0, 0.3511], ["Al", "4e", 0.5, 0.1217, 0.711]], "relaxed_in": "r²SCAN", "starting_structure": "a calculated one from the Open Quantum Materials Database"}, "values": {"sites": {"Sc": {"Vzz_1e21_V_per_m2": -2.51, "asymmetry": 0.2, "isotope": "45Sc", "quadrupole_coupling_size_MHz": 13.3, "highest_NQR_line_MHz": 2.85}, "Zr": {"Vzz_1e21_V_per_m2": -5.41, "asymmetry": 0.6, "isotope": "91Zr", "quadrupole_coupling_size_MHz": 23.0, "highest_NQR_line_MHz": 6.51}, "Ni": {"Vzz_1e21_V_per_m2": -2.74, "asymmetry": 0.33, "isotope": "61Ni", "quadrupole_coupling_size_MHz": 10.7, "highest_NQR_line_MHz": 5.45}, "Cu": {"Vzz_1e21_V_per_m2": -2.8, "asymmetry": 0.84, "Vzz_axis": "along a", "isotope": "63Cu", "quadrupole_coupling_size_MHz": 14.9, "highest_NQR_line_MHz": 8.28}, "Al1": {"Vzz_1e21_V_per_m2": 0.8, "asymmetry": 0.19, "isotope": "27Al", "quadrupole_coupling_size_MHz": 2.85, "highest_NQR_line_MHz": 0.848}, "Al2": {"Vzz_1e21_V_per_m2": -0.71, "asymmetry": 0.34, "isotope": "27Al", "quadrupole_coupling_size_MHz": 2.5, "highest_NQR_line_MHz": 0.735}}}, "ground_state": {"method": "r²SCAN", "program": "our DFT code", "energy_above_hull_meV_per_atom": 4, "magnetic_order": "none"}, "notes_on_the_results": {"notes": ["By Löwdin's projections, Cu's d orbitals hold 9.64 electrons, and dxy + dx²−y² − (dxz + dyz)/2 − dz² is 0.00, with z along the axis of Vzz. These counts move charge from anions to cations, so they compare only between sites with like neighbours, and to about 0.03 electron. A positive imbalance makes Vzz more positive, but uneven p orbitals, which aren't counted, often outweigh it.", "At Sc, Zr, Ni, Al1 and Al2, a coarser mesh of k-points may change the gradient by up to a quarter, or by 0.04 × 10²¹ V/m² where it is small.", "Where the asymmetry is near 1, Vzz's sign and axis say little."]}, "run_times": {"this_property": ["Our DFT code, r²SCAN single point with electric field gradients, 2 runs (9 atoms): 20 s (1,296 k-points) and 38 s (2,816 k-points) on 16 vCPUs (AMD EPYC).", "Our DFT code, r²SCAN single point (9 atoms, 648 k-points): 50 s on 4 vCPUs (AMD EPYC).", "Together these used 19 vCPU-minutes."]}}